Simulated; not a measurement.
{"subject": "a clean grain boundary", "material": "HfO2 (monoclinic)", "boundary": "(111) twin boundary", "method": "Plane-wave PAW DFT in our DFT code, at 0 K, without vibrations or spin–orbit coupling. The cell is a periodic bicrystal of 132 atoms, with two equivalent boundaries about 16 Å apart. r²SCAN relaxed its atoms (to 0.01 eV/Å, from a shaken start in place of the program's test for saddles) and its third vector, with the other two held at r²SCAN's bulk lattice. The boundary's energy is the bicrystal's excess over the perfect crystal, on the same k-points in the plane. The work of separation is the energy to part one boundary into two faces in the same repeat, so it has no plastic work and no larger reconstruction. The faces are as the cut leaves them, and may keep part of the boundary. r²SCAN relaxed the faces on a coarser mesh, and their energy is on the bicrystal's. The values in HSE06 and PBEsol are single points on r²SCAN's structures, scaled evenly to each method's own bulk volume. The bicrystal's mesh has 9 k-points (7 in HSE06), a Gaussian smearing of 0.01 eV is extrapolated to none, and the smooth cutoff's middle is 540 eV in r²SCAN, 510 eV in HSE06 and 510 eV in PBEsol. The search for lower electronic states was on for these energies.", "search": "Potentials only proposed the structures. 1,242 trials, many with annealing, varied the grains' slide and the boundary's number of atoms, in repeats of up to 2 coincidence cells, at the crystal's own composition. Most ran on the learned potential NEP89, and the learned potential PET-MAD ranked the best. The first two searches, which were independent, ended on the same energy. r²SCAN relaxed 4 candidates, and this is the lowest that ended soundly, or the simplest within 0.003 J/m² plus 0.7% of it. The cut is the weakest that the potential found among 71 flat and wavy ones.", "lab_check": "Too few measurements could be compared to pass or fail our energies of oxides' boundaries. The mean error of r²SCAN was 0.83 J/m² for 2 loosely measured polycrystals, MgO and Al₂O₃ (45% of their size). Two or three ordered boundaries stood for each.", "our_tests": "These are of samples from all our crystals. Of 62 boundaries searched again, about three times as long and from other seeds, 4 fell by 3 to 5% in energy and no other by over 1%. In 30, grains 1.7 times as thick changed the energy by 1.3% on average (at most 6.5%), and the excess volume by 0.03 Å (10% of its mean). Relaxing 13 again, with no symmetry and the program's own tolerances and test for saddles, left 12 within 0.5%, while one grain of the other transformed. On six, VASP's r²SCAN was within 3% of our DFT code's in the work of separation, and in the energy within 4%, or 0.003 J/m² for a twin of 0.02.", "doubts": ["Its work of separation is an upper bound, as a larger repeat or a further search may find a weaker cut."], "geometry": {"relation": "The upper grain is the lower one turned by 180° about the boundary's normal.", "disorientation_deg": 114, "lower_grain's_directions": {"x": "[1-10]"}, "r²SCAN_lattice_constants_A": [5.113, 5.182, 5.295], "r²SCAN_beta_deg": 99.5, "space_group": "P2₁/c", "in_series": ["twins by 180° about the boundary's normal"]}, "boundary_energy_J_m2": {"r²SCAN": 1.051, "HSE06": 1.054, "PBEsol": 1.006}, "work_of_separation_J_m2": {"r²SCAN": 1.89, "HSE06": 1.64, "PBEsol": 1.75}, "agreement": "The methods agree on the sign of the boundary's energy, and span 5% of r²SCAN's value. The methods agree on the sign of the work of separation, and span 13% of r²SCAN's value.", "r²SCAN_form": {"about": "A bond joins unlike atoms within 2.81 Å, so any between like atoms go uncounted. An atom is disturbed if its nearest shells, of twelve or more atoms, lie, as a root mean square, over a tenth of the shortest bond from their places in either grain. A hole's radius is the distance from its middle to the nearest nucleus. Counts are for one boundary.", "excess_volume_A3_per_A2": 0.11, "repeat_in_coincidence_cells": 1, "repeat's_area_A2": 49.1, "the_boundary's_plane_is": "no mirror or glide plane", "disturbed_atoms_per_nm2": 44.8, "net_bonds_missing_per_nm2": 2.0, "bonds_cut_in_separation_per_nm2": 14.3, "shortest_distances_A": {"bicrystal": {"Hf–Hf": 3.25, "Hf–O": 1.97, "O–O": 2.42}, "bulk": {"Hf–Hf": 3.31, "Hf–O": 2.04, "O–O": 2.53}}, "roomiest_hole's_radius_A": {"bicrystal": 2.18, "bulk": 2.03}}, "r²SCAN_sites": {"about": "The 12 most disturbed of the boundary's unlike sites, and then the bulk's. The bulk's charges and moments are each element's mean.", "columns": ["element", "height_over_the_boundary_A", "in_each_repeat", "bonds", "shortest_bond_A", "mean_bond_A", "voronoi_volume_A3", "bader_charge_e"], "rows": [["O", -0.24, 1, 3, 2.13, 2.17, 14.7, -1.37], ["Hf", -1.04, 1, 7, 2.06, 2.16, 9.5, 2.73], ["O", -0.26, 1, 4, 2.14, 2.22, 11.2, -1.38], ["Hf", -1.17, 1, 7, 2.03, 2.17, 9.5, 2.72], ["O", 0.75, 1, 3, 2.05, 2.13, 14.7, -1.36], ["O", -1.1, 1, 3, 2.08, 2.1, 12.1, -1.34], ["O", 0.8, 1, 3, 1.97, 2.07, 12.2, -1.32], ["O", 0.99, 1, 4, 2.09, 2.29, 13.9, -1.39], ["O", 0.87, 1, 4, 2.14, 2.18, 11.6, -1.38], ["O", 0.13, 1, 3, 2.05, 2.1, 12.6, -1.34], ["Hf", 1.71, 1, 6, 2.01, 2.11, 9.9, 2.73], ["Hf", -1.18, 1, 7, 2.03, 2.15, 9.4, 2.72], ["Hf", "bulk", null, 7, 2.04, 2.15, 9.2, 2.73], ["O", "bulk", null, 4, 2.14, 2.2, 12.2, -1.36], ["O", "bulk", null, 3, 2.04, 2.08, 13.2, -1.36]]}, "band_edges_eV": {"about": "The bicrystal's levels are of its sampled k-points alone, which can miss their extremes by tenths of an eV, and a level within about 0.05 eV of an edge can't be told from it. The grains' edges are the perfect crystal's, aligned by the potentials at the atoms in their middles, and where the grains differ, the edge nearer to midgap is taken, and their offset alone narrows the cell's gap. A level beyond its edge, or a gap wider than the crystal's, comes from that sampling or the thin grains, and means only that no level was found in the gap there.", "r²SCAN": {"gap": 4.28, "the_perfect_crystal's_gap": 4.59, "highest_filled_level_over_the_valence_edge": 0.24, "lowest_empty_level_over_the_conduction_edge": 0.15, "upper_grain's_edges_over_the_lower's": -0.22}, "HSE06": {"gap": 5.39, "the_perfect_crystal's_gap": 5.71, "highest_filled_level_over_the_valence_edge": 0.21, "lowest_empty_level_over_the_conduction_edge": 0.13, "upper_grain's_edges_over_the_lower's": -0.24}, "PBEsol": {"gap": 3.74, "the_perfect_crystal's_gap": 3.97, "highest_filled_level_over_the_valence_edge": 0.21, "lowest_empty_level_over_the_conduction_edge": 0.2, "upper_grain's_edges_over_the_lower's": -0.21}}, "r²SCAN_other_forms": [{"repeat_in_coincidence_cells": 1, "boundary_energy_J_m2": 1.1, "excess_volume_A3_per_A2": 0.0}, {"repeat_in_coincidence_cells": 2, "boundary_energy_J_m2": 1.121, "excess_volume_A3_per_A2": 0.08}], "r²SCAN_structure": {"about": "The relaxed bicrystal, in Cartesian Å. One boundary lies at z = 15.62, and the other at about -1.", "cell": [[7.28, 0.0, 0.0], [-3.076, 6.74, 0.0], [0.26, 3.835, 31.25]], "atoms": ["Hf 3.79 2.83 0.18", "O -1.60 3.82 0.24", "Hf -0.13 2.33 0.31", "Hf 2.02 6.41 0.31", "Hf -1.90 5.86 0.51", "O 0.11 6.03 0.85", "O 3.37 4.89 0.87", "O 5.38 1.52 1.31", "O 0.87 0.89 1.56", "O 0.51 3.42 1.89", "O 3.24 2.65 2.22", "O -1.85 5.16 2.50", "O 2.00 6.09 2.64", "Hf 0.15 5.14 2.98", "Hf 3.52 4.64 3.08", "Hf 1.38 1.93 3.22", "Hf 4.77 1.45 3.32", "O 2.87 0.48 3.66", "O 6.75 1.59 3.86", "O 1.67 3.90 4.08", "O 4.52 3.22 4.32", "O 3.96 5.68 4.80", "O -0.45 4.97 5.02", "O 1.75 7.36 5.28", "O 1.44 1.65 5.45", "Hf 3.73 7.44 5.81", "Hf -0.15 6.93 5.90", "Hf 4.96 4.25 6.04", "Hf 1.08 3.75 6.13", "O -0.82 2.80 6.49", "O 3.06 3.83 6.67", "O -2.01 6.20 6.90", "O 0.83 5.51 7.15", "O 3.37 1.23 7.61", "O 3.14 7.28 7.86", "O 1.14 2.91 8.09", "O 5.02 3.94 8.27", "Hf 3.12 2.98 8.63", "Hf 6.53 2.49 8.72", "Hf 1.27 6.55 8.86", "Hf 4.67 6.04 8.95", "O 2.77 5.09 9.31", "O -0.62 6.12 9.48", "O 4.65 1.76 9.74", "O -2.83 7.79 9.96", "O -0.31 3.52 10.44", "O 2.53 2.84 10.68", "O 4.74 5.15 10.90", "O 1.33 6.26 11.10", "Hf -0.57 5.29 11.44", "Hf 2.83 4.81 11.55", "Hf 0.68 2.10 11.68", "Hf 4.05 1.60 11.78", "O -0.87 7.39 12.12", "O 6.05 1.58 12.26", "O 0.96 4.09 12.54", "O 3.69 3.32 12.87", "O 3.34 5.85 13.20", "O -1.18 5.22 13.45", "O 0.83 1.85 13.89", "O 1.02 7.45 13.92", "Hf 3.02 7.62 14.25", "Hf -0.90 7.06 14.45", "Hf 4.34 4.41 14.45", "O 5.80 2.92 14.53", "Hf 0.41 3.91 14.59", "O 4.51 6.56 15.36", "O 2.32 4.50 15.38", "O -0.44 5.38 15.75", "O -0.69 8.00 16.37", "O 0.25 2.97 16.43", "O 4.47 3.76 16.50", "O 2.55 7.31 16.61", "Hf 4.57 7.90 17.20", "Hf 1.04 8.56 17.33", "Hf 2.87 4.98 17.39", "Hf 6.35 4.42 17.50", "O 4.81 5.88 17.93", "O 0.94 4.99 18.06", "O 5.96 2.50 18.37", "O 3.04 3.24 18.50", "O 0.60 7.54 19.00", "O -2.21 8.16 19.21", "O 2.85 5.89 19.43", "O 6.28 4.78 19.69", "Hf 0.89 5.77 20.01", "Hf 4.74 6.22 20.11", "Hf -0.38 8.95 20.26", "Hf 6.58 2.67 20.35", "O 1.20 3.65 20.70", "O 4.59 2.61 20.88", "O -0.67 6.99 21.11", "O 3.78 7.66 21.36", "O 4.28 5.19 21.82", "O 1.46 5.90 22.07", "O 6.52 3.53 22.32", "O -0.44 9.23 22.50", "Hf 4.54 3.45 22.86", "Hf 1.14 3.95 22.93", "Hf 3.32 6.63 23.08", "Hf -0.08 7.12 23.15", "O 1.82 8.08 23.52", "O 5.22 7.04 23.69", "O 3.00 4.67 23.94", "O 0.18 5.38 24.19", "O -2.39 9.65 24.65", "O 5.13 3.59 24.90", "O -0.13 7.96 25.13", "O 3.26 6.93 25.31", "Hf 5.17 7.91 25.66", "Hf 1.77 8.37 25.75", "Hf -0.27 4.36 25.91", "Hf 3.57 4.81 26.00", "O 5.47 5.80 26.33", "O 1.62 4.69 26.58", "O 3.59 9.15 26.80", "O 0.79 9.78 27.02", "O 1.42 7.33 27.52", "O -1.50 8.07 27.64", "O 3.52 5.59 27.95", "O 6.93 4.69 28.08", "Hf 5.40 6.16 28.51", "Hf 1.60 5.60 28.63", "Hf 0.35 8.75 28.68", "Hf 4.10 9.41 28.81", "O -1.16 10.01 29.40", "O -0.01 6.81 29.51", "O 4.21 7.61 29.58", "O 2.08 9.32 29.64", "O 4.90 5.20 30.26", "O 2.14 6.07 30.63", "O 7.23 4.02 30.65"]}, "run_times": ["search for the boundary's low forms, on the learned potential NEP89 (in LAMMPS) and the learned potential PET-MAD, 2 runs: 1,242 to 1,297 s each on 16 vCPUs (AMD EPYC).", "r²SCAN relaxation of the bulk, in our DFT code (12 atoms): 27 s on 16 vCPUs (AMD EPYC).", "r²SCAN relaxation of one form of the boundary, with single points of it and of the perfect crystal, in our DFT code, 3 runs (132 atoms): 116 to 132 s each on 16 vCPUs (AMD EPYC).", "r²SCAN relaxation of one form of the boundary, with single points of it and of the perfect crystal, in our DFT code (288 atoms): 216 s on 32 vCPUs (AMD EPYC).", "choice of the supercell (396 atoms): 2 s on 16 vCPUs (AMD EPYC).", "r²SCAN relaxation of the boundary's supercell, in our DFT code, 2 runs (396 atoms): 57 to 143 s each on 32 vCPUs (AMD EPYC).", "search for the weakest cut, on the learned potential PET-MAD (132 atoms): 185 s on 16 vCPUs (AMD EPYC).", "r²SCAN relaxation and single point of the cleaved cell, in our DFT code (132 atoms): 417 s on 16 vCPUs (AMD EPYC).", "r²SCAN single points of the bicrystal and the perfect crystal, in our DFT code, 2 runs (132 atoms): 226 to 377 s each on 16 vCPUs (AMD EPYC).", "HSE06 relaxation of the bulk, in our DFT code (12 atoms): 187 s on 16 vCPUs (AMD EPYC).", "HSE06 single points of the bicrystal and the perfect crystal, in our DFT code (132 atoms): 127 s on one H100.", "HSE06 single point of the cleaved cell, in our DFT code (132 atoms): 110 s on one H200.", "PBEsol relaxation of the bulk, in our DFT code (12 atoms): 27 s on 16 vCPUs (AMD EPYC).", "PBEsol single points of the bicrystal and the perfect crystal, in our DFT code (132 atoms): 109 s on 16 vCPUs (AMD EPYC).", "PBEsol single point of the cleaved cell, in our DFT code (132 atoms): 186 s on 16 vCPUs (AMD EPYC).", "r²SCAN single points of the bicrystal and the perfect crystal, in our DFT code (288 atoms): 713 s on 32 vCPUs (AMD EPYC)."]}